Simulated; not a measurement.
{"formula": "K2ZnP4O12", "space_group": "Cc", "property": "electronic permittivity and Born charges", "method": {"name": "HSE06 perturbation theory, with the ions held, on the structure from r²SCAN", "program": "dft", "known_error": "In our tests of HSE06 on 19 crystals without moments, the electronic permittivity was typically 2% from the measured one, and at worst 35% too low."}, "notes": ["The indices and the reflectance, at normal incidence, hold well below the gap and above the vibrations, and the polarisability is by Clausius and Mossotti's relation. A single permittivity is a mean over directions, and the single index and the reflectance follow from the mean electronic permittivity. The principal indices are listed lowest first, and the birefringence is their spread.", "Tensors have x along a and y in the plane of a and b, and a Born tensor is that of the atom at its site's listed position, with a row for each direction of the field. An element's sites are numbered in the structure's order.", "The structure's stability wasn't tested in HSE06.", "The remaining notes are on the crystal's structure and ground state.", "The gap in r²SCAN is typically 20 to 30% too narrow, by our tests."], "structure": {"cell": {"a": 11.106, "b": 12.519, "c": 7.651, "beta": 102.7}, "sites": [["K", "4a", 0, 0.1261, 0], ["K", "4a", 0.2001, 0.3655, 0.8337], ["Zn", "4a", 0.367, 0.1553, 0.1684], ["P", "4a", 0.0316, 0.1599, 0.494], ["P", "4a", 0.1867, 0.3114, 0.3394], ["P", "4a", 0.2587, 0.0736, 0.7567], ["P", "4a", 0.4795, 0.0765, 0.6011], ["O", "4a", 0.0019, 0.2368, 0.6282], ["O", "4a", 0.0834, 0.2216, 0.3407], ["O", "4a", 0.1016, 0.4115, 0.2581], ["O", "4a", 0.1482, 0.0897, 0.5868], ["O", "4a", 0.2382, 0.142, 0.9075], ["O", "4a", 0.2559, 0.3407, 0.5203], ["O", "4a", 0.2567, 0.2787, 0.2014], ["O", "4a", 0.27, 0.0444, 0.2788], ["O", "4a", 0.3737, 0.1234, 0.6909], ["O", "4a", 0.4379, 0.4161, 0.8983], ["O", "4a", 0.4673, 0.0411, 0.0743], ["O", "4a", 0.4893, 0.1489, 0.4497]], "relaxed_in": "r²SCAN", "starting_structure": "a calculated one from the Materials Project"}, "values": {"electronic_permittivity": 2.39, "refractive_index": 1.55, "principal_refractive_indices": [1.54, 1.548, 1.549], "birefringence": 0.01, "reflectance_below_the_gap": 0.046, "electronic_polarisability_Å3_per_formula_unit": 19.6, "electronic_permittivity_tensor": [[2.4, 0, 0], [0, 2.37, 0], [0, 0, 2.4]], "born_charges_e": [{"site": "K1", "mean": 1.23, "tensor": [[1.26, -0.12, 0.01], [-0.12, 1.28, 0.02], [0.02, 0, 1.14]]}, {"site": "K2", "mean": 1.23, "tensor": [[1.3, -0.05, 0], [-0.12, 1.15, -0.03], [-0.02, 0, 1.23]]}, {"site": "Zn", "mean": 2.47, "tensor": [[2.34, -0.04, -0.19], [0.08, 2.6, 0], [-0.02, 0.04, 2.47]]}, {"site": "P1", "mean": 3.52, "tensor": [[3.63, -0.4, -0.2], [-0.16, 3.48, -0.15], [0.21, -0.3, 3.45]]}, {"site": "P2", "mean": 3.43, "tensor": [[3.68, -0.48, 0.05], [-0.37, 3.32, 0.09], [-0.14, -0.71, 3.27]]}, {"site": "P3", "mean": 3.52, "tensor": [[3.69, -0.08, 0.35], [-0.56, 3.14, -0.5], [-0.06, 0.03, 3.73]]}, {"site": "P4", "mean": 3.47, "tensor": [[3.66, 0.07, 0.13], [0.72, 3.17, 0.44], [0.03, -0.09, 3.59]]}, {"site": "O1", "mean": -1.56, "tensor": [[-1.57, 0.67, 0.49], [0.49, -1.66, -0.47], [0.24, -0.4, -1.44]]}, {"site": "O2", "mean": -1.7, "tensor": [[-1.78, -0.7, 0.42], [-0.85, -1.75, 0.45], [0.7, 0.69, -1.56]]}, {"site": "O3", "mean": -1.78, "tensor": [[-1.91, 0.75, -0.95], [0.89, -1.66, 0.68], [-0.84, 0.56, -1.78]]}, {"site": "O4", "mean": -1.85, "tensor": [[-2.14, 0.74, -1.14], [0.89, -1.38, 0.68], [-1.08, 0.49, -2.02]]}, {"site": "O5", "mean": -1.51, "tensor": [[-1.21, 0.21, 0.04], [0.23, -1.3, -0.18], [0.07, -0.5, -2.01]]}, {"site": "O6", "mean": -1.35, "tensor": [[-1.3, -0.05, -0.24], [-0.01, -1.07, -0.19], [-0.11, -0.1, -1.69]]}, {"site": "O7", "mean": -1.57, "tensor": [[-1.85, 0.57, 0.61], [0.51, -1.35, -0.3], [0.44, -0.17, -1.52]]}, {"site": "O8", "mean": -1.46, "tensor": [[-1.16, -0.22, 0.02], [-0.27, -2.01, -0.03], [0.03, -0.05, -1.21]]}, {"site": "O9", "mean": -1.68, "tensor": [[-2.76, -0.04, 0.83], [-0.09, -1.04, 0.01], [0.75, 0, -1.25]]}, {"site": "O10", "mean": -1.4, "tensor": [[-1.49, 0.25, -0.26], [0.2, -1.49, 0.2], [-0.26, 0.19, -1.22]]}, {"site": "O11", "mean": -1.48, "tensor": [[-1.17, 0.23, 0.01], [0.3, -2.06, 0.04], [-0.02, 0.08, -1.2]]}, {"site": "O12", "mean": -1.52, "tensor": [[-1.21, -0.19, 0.04], [-0.27, -1.36, 0.19], [0.06, 0.5, -2.0]]}]}, "ground_state": {"method": "r²SCAN", "program": "dft", "energy_above_hull_meV_per_atom": 5, "magnetic_order": "none"}, "run_times": {"this_property": ["HSE06 single point (38 atoms, 9 k-points): 72 s on 16 vCPUs (Intel Xeon).", "HSE06 DFPT permittivity and Born charges with their ground state (38 atoms, 9 k-points, further k-points of its own for the field's response): 2.4 min on 32 vCPUs (Intel Xeon).", "Together these used 94 vCPU-minutes."]}}